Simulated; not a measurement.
{"formula": "MnAgAu6", "space_group": "Amm2", "property": "electric field gradients and quadrupole couplings", "method": {"name": "r²SCAN", "program": "dft", "known_error": "These runs use the DFT code's usual PAW data, as the ground state did."}, "notes": ["The gradients are for atoms at rest. Vzz is the tensor's principal value of largest size. A coupling is the size of eQVzz/h, for the isotope's tabulated quadrupole moment Q (Stone, IAEA, INDC(NDS)-0833, 2021). A site's number counts its element's sites in the structure's order.", "Spin–orbit coupling is left out, which can move the gradients at and beside Au. In our tests it moved some heavy elements' by next to nothing, and Bi's in Bi₂Se₃ by over half.", "The gradients are those of the magnetic state, whose order, uneven filling of the orbitals or slight distortion can give a site a gradient or an asymmetry that the structure's symmetry forbids. Where it makes a site's atoms differ, the largest is given. An NQR line leaves out the hyperfine field of that order, which would split it.", "The remaining notes are on the crystal's structure and ground state.", "r²SCAN can give a metal moments that are too large, or that the real one lacks, and can choose the wrong order."], "caution": "Some of these results are doubtful; see the notes after them.", "structure": {"cell": {"a": 4.748, "b": 5.866, "c": 9.952}, "sites": [["Mn", "2a", 0, 0, 0], ["Ag", "2a", 0, 0, 0.5003], ["Au", "2b", 0.5, 0, 0.1658], ["Au", "2b", 0.5, 0, 0.6674], ["Au", "4d", 0, 0.2502, 0.7509], ["Au", "4e", 0.5, 0.2472, 0.9194]], "relaxed_in": "r²SCAN", "starting_structure": "a calculated one from the Alexandria database"}, "values": {"sites": {"Mn": {"Vzz_1e21_V_per_m2": 1.53, "asymmetry": 0.64, "isotope": "55Mn", "quadrupole_coupling_size_MHz": 12.2, "highest_NQR_line_MHz": 3.43}, "Ag": {"Vzz_1e21_V_per_m2": 4.44, "asymmetry": 0.03}, "Au1": {"Vzz_1e21_V_per_m2": 5.63, "asymmetry": 0.36, "Vzz_axis": "along a", "isotope": "197Au", "quadrupole_coupling_size_MHz": 74.4, "highest_NQR_line_MHz": 38.0}, "Au2": {"Vzz_1e21_V_per_m2": 3.54, "asymmetry": 0.14, "Vzz_axis": "along a", "isotope": "197Au", "quadrupole_coupling_size_MHz": 46.8, "highest_NQR_line_MHz": 23.5}, "Au3": {"Vzz_1e21_V_per_m2": 9.11, "asymmetry": 0.26, "Vzz_axis": "at 16° to its shortest bond (to Mn)", "isotope": "197Au", "quadrupole_coupling_size_MHz": 121, "highest_NQR_line_MHz": 61.0}, "Au4": {"Vzz_1e21_V_per_m2": 8.01, "asymmetry": 0.58, "Vzz_axis": "along a", "isotope": "197Au", "quadrupole_coupling_size_MHz": 106, "highest_NQR_line_MHz": 55.9}}}, "ground_state": {"method": "r²SCAN", "program": "dft", "energy_above_hull_meV_per_atom": 59, "magnetic_order": "antiferromagnetic"}, "notes_on_the_results": {"notes": ["At Au1, a coarser mesh of k-points changes the gradient by 7%.", "At Au2, a coarser mesh of k-points changes the gradient by 12%.", "By Löwdin's projections in the DFT code, Au1's d orbitals hold 9.76 electrons, and dxy + dx²−y² − (dxz + dyz)/2 − dz² is +0.01, with z along the axis of Vzz; Au3's d orbitals hold 9.77 electrons, and dxy + dx²−y² − (dxz + dyz)/2 − dz² is +0.02, with z along the axis of Vzz; Au4's d orbitals hold 9.76 electrons, and dxy + dx²−y² − (dxz + dyz)/2 − dz² is +0.01, with z along the axis of Vzz. These counts move charge from anions to cations, so they compare only between sites with like neighbours, and to about 0.03 electron. A positive imbalance makes Vzz more positive, but uneven p orbitals, which aren't counted, often outweigh it.", "The gradient at Au1, Au2, Au3 and Au4 is less sure than the known error says. Those of linear gold(I) were 11 to 38% too small, and those of square-planar gold(III) up to 1.9 mm/s off, most of all where the measured one is near zero.", "At Mn and Ag, a coarser mesh of k-points may change the gradient by up to a quarter, or by 0.04 × 10²¹ V/m² where it is small."]}, "run_times": {"this_property": ["r²SCAN single point with electric field gradients (16 atoms, 700 k-points, spin-polarised): 3.0 min on 16 vCPUs (Intel Xeon).", "r²SCAN single point with electric field gradients on a coarser k-mesh as a check (16 atoms, 336 k-points, spin-polarised): 2.1 min on 16 vCPUs (Intel Xeon).", "r²SCAN single point (16 atoms, 336 k-points, spin-polarised): 4.0 min on 16 vCPUs (Intel Xeon).", "Together these used 2.4 vCPU-hours."]}}